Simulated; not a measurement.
{"formula": "Ca2AlGeAs", "space_group": "P2_1/m", "property": "refractive index and optical absorption", "method": {"name": "r²SCAN by independent particles, moved to HSE06's gap, without excitons, local fields, phonons or spin–orbit coupling", "program": "dft", "known_error": "In our tests on 54 crystals with direct gaps over 1.2 eV, it missed the refractive index measured below the gap by 3% on average, while Abbe numbers were about a quarter too high, and absorption near the edge was often only half the measured."}, "caution": "The crystal's structure or ground state is in some doubt; see the notes after the results.", "structure": {"cell": {"a": 6.608, "b": 4.267, "c": 8.733, "beta": 93.57}, "sites": [["Ca", "2e", 0.1469, 0.25, 0.352], ["Ca", "2e", 0.2471, 0.25, 0.9099], ["Al", "2e", 0.5165, 0.25, 0.6288], ["Ge", "2e", 0.7021, 0.25, 0.3779], ["As", "2e", 0.761, 0.25, 0.8629]], "relaxed_in": "r²SCAN", "starting_structure": "a calculated one from the Alexandria database"}, "values": {"refractive_index_at_long_wavelengths": 3.5, "electronic_permittivity": 12.2, "refractive_index_at_589_nm": 4.08, "refractive_index_at_589_nm_by_polarisation": {"along b": 3.78, "at 41° from a": 4.13, "at 44° from c": 4.4}, "birefringence_at_long_wavelengths": 0.469, "birefringence_at_589_nm": 0.617, "abbe_number": null, "onset_of_direct_absorption_at_1_per_μm_eV": 0.88, "onset_above_band_gap_eV": 0.55, "onset_of_direct_absorption_at_10_per_μm_eV": 1.82, "direct_absorption_at_589_nm_per_μm": 20, "efficiency_of_an_ideal_solar_cell_0.5_μm_thick_by_direct_absorption_percent": 4.6}, "ground_state": {"method": "r²SCAN", "program": "dft", "energy_above_hull_meV_per_atom": 32, "magnetic_order": "none"}, "notes_on_the_results": {"notes": ["Every transition is moved up by 0.15 eV, which makes the least direct gap 0.32 eV, as in HSE06. That is also its band gap.", "The transition across r²SCAN's least direct gap, at Γ, is forbidden or nearly so: its Kane energy 2|p|²/m is under 0.01 eV. The first transition at that point whose mean Kane energy is 1 eV or more lies 1.48 eV higher.", "Direct absorption that is under 1 per μm, but can still matter in a thick piece, begins at the least direct gap of 0.32 eV.", "Some polarisation reaches 1 per μm at 0.66 eV, and at 1.36 eV all of them do, a spread of 0.69 eV. The first polarisation lies along b and the last at 18° from a, 90° apart.", "Up to 7 eV, the mean ε₂, smoothed by 0.1 eV, has a peak of 19 at 3.2 eV.", "Light of 589 nm lies above the direct gap, so the index there is the real part of a complex one, which we haven't tested and which can change fast with the wavelength. The mean index doesn't rise from 656 nm to 486, where it is 4.27 and 3.98, so it has no Abbe number.", "Sunlight (AM1.5G) offers 68.5 mA/cm² above the band gap of 0.32 eV, of which a film 500 nm thick on a mirror, with no reflection at its front, absorbs 53.6. With only the radiative loss of a perfect absorber with that gap, a film's efficiency would be 4.6%.", "The onsets share the error of HSE06's gap. In our tests on 27 semiconductors to which it gave under 1 eV, HSE06 missed the measured gap by 0.2 eV on average.", "The remaining notes are on the crystal's structure and ground state.", "In r²SCAN, a gap as narrow as this crystal's is often half the real one, or less."]}, "run_times": {"this_property": ["HSE06 single point with band energies, 4 runs (10 atoms, 72 k-points): from 23 s (bands at 6 k-points) to 27 s (bands at 2 k-points) on 16 vCPUs (AMD EPYC), summing to 1.7 min.", "r²SCAN single point with independent-particle optics (10 atoms, 140 k-points, 70-point k-mesh for the optics, 118 bands, k·p interpolation between the k-points): 72 s on 4 vCPUs (AMD EPYC).", "r²SCAN single point with independent-particle optics (10 atoms, 140 k-points, 1 k-point for the optics, 34 empty bands): 21 s on 4 vCPUs (AMD EPYC).", "Together these used 33 vCPU-minutes."]}}